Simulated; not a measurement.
{"formula": "MoSi2", "space_group": "P6_222", "property": "orbital make-up of the electronic states", "method": {"name": "r²SCAN, with Löwdin's projections of the states", "program": "our DFT code", "known_error": "In our tests on 61 crystals, our DFT code and VASP agreed within 0.05 eV on a centre and 1 point on a share nine times in ten, but another choice of orbitals often changes a share by 10 to 60% of itself, and typically moves a centre by 0.1 eV, or by 0.3 for an early metal's d and 0.7 for a metal's p."}, "notes": ["Our DFT code projects the states on free atoms' orbitals, made orthogonal by Löwdin's method, and our own script averages over energy, so counts and shares are approximate.", "A shell's centre is the mean energy of the middle 80% of its filled states, over all its element's atoms, and its marks are the means around their 10% and 90% points. Its count includes its share of the bonds, so a formally empty shell has one too.", "Energies are from the valence-band top, and states are counted down to −17 eV. A shell may have gaps between its marks, so its centre is a mean and needn't be a level. Weight in a distant band can pull a mark far out, and the centre too.", "The shares of the highest filled and the lowest empty state are means over any states that are degenerate with them. Those within 0.3 eV can differ, since a flatter band nearby can outweigh that state.", "The rest of the states lies in shells that aren't named, such as most elements' outer s, or in no orbital, as between the atoms. Most metals' empty p shells aren't projected on, so their neighbours' counts and shares take in part of that weight.", "The remaining notes are on the crystal's structure and ground state.", "A real form can lie above another if it is made at high pressure or temperature. DFT can also misrank two forms, as r²SCAN puts rutile above anatase, and hcp Co above bcc.", "In an intermetallic compound, boride, carbide or silicide of a transition metal, the gap in r²SCAN can be too wide as well as too narrow."], "values": {"filled_shells": {"Mo 4d": {"electrons_per_atom": 5.7, "centre_eV": -3.57, "lower_mark_eV": -7.9, "upper_mark_eV": -1.1}, "Si 3p": {"electrons_per_atom": 2.6, "centre_eV": -5.47, "lower_mark_eV": -10.7, "upper_mark_eV": -2.6}}, "shares_within_0.3_eV_of_the_valence_band_top_percent": {"Mo 4d": 74, "Si 3p": 16, "the rest": 10}, "shares_within_0.3_eV_of_the_conduction_band_bottom_percent": {"Mo 4d": 62, "Si 3p": 31, "the rest": 7}, "shares_of_the_highest_filled_state_percent": {"Mo 4d": 72, "Si 3p": 18, "the rest": 9}, "shares_of_the_lowest_empty_state_percent": {"Mo 4d": 62, "Si 3p": 33, "the rest": 5}}, "structure": {"cell": {"a": 4.584, "c": 6.577}, "sites": [["Mo", "3c", 0.5, 0, 0], ["Si", "6i", 0.1639, 0.3278, 0]], "relaxed_in": "r²SCAN", "starting_structure": "a calculated one from the Materials Project"}, "ground_state": {"method": "r²SCAN", "program": "our DFT code", "energy_above_hull_meV_per_atom": 30, "magnetic_order": "none"}, "notes_on_the_results": {"notes": ["The remaining notes are on the crystal's structure and ground state.", "The crystal lies 30 meV per atom above another structure of this formula, a measured one (COD 1010282) in space group I4/mmm."]}, "run_times": {"this_property": ["Our DFT code, r²SCAN single point with density of states (9 atoms, 320 k-points, 1,764-point k-mesh for the density of states): 9 s on 16 vCPUs (AMD EPYC)."]}}